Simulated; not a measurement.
{"formula": "CaAg2AlF8", "space_group": "P2/m", "property": "magnetic ground state among collinear orders", "method": {"name": "r²SCAN", "program": "dft", "known_error": "On insulators without a U in our tests, it told rightly whether a magnet has a net moment or is an antiferromagnet in 124 of 135, missed measured ordered moments by 0.4 μB on average, and gave an order to 9 of 22 that really have none. Its competing phases and elements may have used one too. Put on one zero, their energies agreed within 0.13 meV per atom in nine of ten, but about one magnetic run in fifty ended in another state."}, "notes": ["The moments are spins alone, and a site's is that within a sphere whose radius is about 0.4 of its atom's shortest bond.", "A label such as F1 counts that element's sites, in the structure's order."], "caution": "Some of these results are doubtful; see the notes after them.", "values": {"magnetic_order": "ferromagnetic", "kind_of_order_is_decided_in_this_method": false, "net_moment_μB_per_formula_unit": 1.0, "magnetisation_T": 0.069, "site_moments_μB": {"Ag": 0.33, "F1": 0.11, "F2": 0.05}, "list_of_orders": [{"order": "parallel spins", "energy_meV_per_magnetic_atom": 0}, {"order": "spins opposed in none of the Ag–Ag pairs at 3.04 Å, none at 4.95 Å and all at 5.17 Å", "energy_meV_per_magnetic_atom": 0.0}, {"order": "spins opposed in none of the Ag–Ag pairs at 3.04 Å, all at 4.95 Å and none at 5.17 Å", "energy_meV_per_magnetic_atom": 0.0}, {"order": "spins opposed in none of the Ag–Ag pairs at 3.04 Å, all at 4.95 Å and all at 5.17 Å", "energy_meV_per_magnetic_atom": 0.1}, {"order": "spins opposed in all of the Ag–Ag pairs at 3.04 Å, all at 4.95 Å and all at 5.17 Å", "energy_meV_per_magnetic_atom": 0.8}]}, "structure": {"cell": {"a": 4.948, "b": 6.59, "c": 5.171, "beta": 93.49}, "sites": [["Ag", "2i", 0, 0.2693, 0], ["Ca", "1g", 0.5, 0, 0.5], ["Al", "1h", 0.5, 0.5, 0.5], ["F", "2m", 0.1378, 0, 0.2248], ["F", "2n", 0.1965, 0.5, 0.2798], ["F", "4o", 0.3618, 0.2972, 0.6895]], "relaxed_in": "r²SCAN", "starting_structure": "a calculated one from the Alexandria database"}, "ground_state": {"method": "r²SCAN", "program": "dft", "energy_above_hull_meV_per_atom": 66}, "notes_on_the_results": {"notes": ["By their coarse meshes of k-points, the list's energies can be several meV off.", "The lowest orders that were compared lie within 1 meV per magnetic atom of each other, so in this method the crystal would order only below about 10 K, if at all, unless other pairs of spins couple more strongly.", "The magnetic order is undecided, since the lowest states are too close to rank with confidence. One of them has opposed spins and no net moment, and the values are for another.", "This is the lowest state found from 18 collinear starts. The list's distances and energies, per Ag, are from rougher runs with fewer k-points, on the structure relaxed from parallel spins. With the full k-points, and relaxed only where that promised a gain, the best other state lies within 0.1 meV per Ag of it. The gap depends on the order: in r²SCAN and on the same k-points, another state, with opposed spins and no net moment, has a gap that is 0.06 eV wider. In the rougher runs, an opposed order at +1.0 meV per Ag has a gap in r²SCAN that is 0.11 eV wider than parallel spins'. The list leaves out further states, from +0.9 up.", "Without a U, the gap in r²SCAN of a compound with moments on an open d shell can be several times too narrow."]}}